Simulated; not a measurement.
{"formula": "PtVS2", "space_group": "R-3m", "property": "optical response and colour of a metal", "method": {"name": "r²SCAN", "program": "dft", "known_error": "In our tests on 21 metals, its reflectance near 633 nm missed the measured one by 4 percentage points in the median, but by 19 to 28 in copper, TiN and AuAl₂, and in an earlier test by 38 in VN."}, "notes": ["The spectrum is that of independent particles, without local fields or spin–orbit coupling. The free electrons' damping isn't calculated, but taken as 0.1 eV. The transitions between bands are smeared by 0.1 eV, and their lifetimes, which would smooth peaks and dips, are left out.", "These are the figures of the magnetic order that is given, and can change much with that order. The plasma energy and colour can be far off if the moments are false.", "The lowest plasmon is taken as the first energy at which ε₁ rises through zero with an ε₂ under 2, or under 5 if that zero is sharp. The strongest peak of energy loss can lie far higher. Over 8 eV ε₁ often grazes zero, so the plasmon can be many eV wide, and another zero could have counted. Its energy hasn't been tested against measurement.", "The remaining notes are on the crystal's structure and ground state.", "Without a U, r²SCAN can turn an insulating sulfide or selenide with moments into a metal, as r²SCAN did GaV₄S₈ in our tests, though most such metals had no gap in HSE06 either."], "caution": "The crystal's structure or ground state is in some doubt; see the notes after the results.", "structure": {"cell": {"a": 3.112, "c": 22.448}, "sites": [["Pt", "3a", 0, 0, 0], ["V", "3b", 0, 0, 0.5], ["S", "6c", 0, 0, 0.1012]], "relaxed_in": "r²SCAN", "starting_structure": "a calculated one from the Alexandria database"}, "values": {"unscreened_plasma_energy_of_free_electrons_eV": 3.81, "polarisation_of_plasmon_and_onset": "across c", "lowest_plasmon_eV": 22.7, "interband_onset_eV": null, "reflectance_percent": {"450 nm": 48, "550 nm": 54, "633 nm": 56, "650 nm": 56}, "permittivity_at_633_nm": {"ε1": -1.4, "ε2": 16}, "interband_ε2": {"0.5 eV": 44, "0.75 eV": 39, "1 eV": 33, "1.25 eV": 30, "1.5 eV": 23, "2 eV": 15, "3 eV": 11, "5 eV": 9.4}, "plasmonic_quality_−ε1/ε2_at_633_nm": 0.09, "colour_CIELAB": {"L*": 78, "a*": 0, "b*": 6, "C*": 6}, "sunlight_absorbed_by_an_opaque_piece_percent": 43, "daylight_through_a_10_nm_film_percent": 28, "width_of_hyperbolic_range_eV": null, "absorption_of_a_small_sphere_in_water_um2_per_um3": {"400 to 700 nm": 18, "700 to 1350 nm": 5.0}, "mean_interband_ε2_from_800_to_2500_nm": 34}, "ground_state": {"method": "r²SCAN", "program": "dft", "energy_above_hull_meV_per_atom": 195, "magnetic_order": "antiferromagnetic", "kind_of_order_is_decided_in_this_method": false}, "notes_on_the_results": {"notes": ["A reflectance is a flat surface's at normal incidence, and the colour is that of its mirror reflection in daylight. They and ε are means over polarisations. The film is free-standing, and the sunlight is AM1.5G. The sphere is far smaller than the wavelength, and a value for a range is a mean over photon energy.", "The crystal is so anisotropic that the film is calculated from the whole tensor of ε, and not from its mean. The film's value is the daylight that passes through flat grains which are much wider than the wavelength, averaged over all their orientations, for unpolarised light that falls face on. A single crystal 10 nm thick would pass 26 to 31%, depending on its orientation. A film whose grains are far smaller than its thickness would pass 28%, by Bruggeman's effective medium. We haven't tested either model of the grains against a measured film, and grains of a size between them can give a value outside both.", "The free electrons' plasma energy is 3.81 eV (4.4 across c and 2.3 along c). The plasmon is given for light polarised across c, where the crystal conducts best. That polarisation's ε₁ first rises through zero at 3.86 eV, but with an ε₂ of 6.3 that is too damped to count as a plasmon. The lowest zero that is sharp, or has little loss, is the plasmon at 22.70 eV. By axis, the lowest plasmons are: none under 8 eV (a zero at 3.86 eV is too damped) across c and 6.98 eV (a zero at 0.30 eV is too damped) along c.", "For light polarised across c, the ε₂ of the transitions between bands is already over 1 at 0.3 eV, the lowest energy that is looked at, so no onset is given. A clear window, in which it stays under 1 just above the plasmon, is looked for only where the plasmon lies under 5 eV.", "At 633 nm, by axis, ε is −8.1 + 17i across c and 12 + 14i along c. Depending on the polarisation, it reflects 62% across c and 43% along c, a contrast of 20 points by the unrounded values.", "The absorption of a small sphere of it in water has no strong, clear peak between 0.5 and 5 eV, but rises to 54 μm² per μm³ by 5 eV. The sphere's plasmon needs ε₁ near −3.5 and a small ε₂.", "From 0.3 eV, the lowest energy that is looked at, to 3.90 eV, ε₁ is negative for one polarisation and positive for another, and that is the widest of several such stretches. But to count as hyperbolic it has to be larger in size than ε₂ in both, and no such range is 0.05 eV wide. Within that stretch it comes nearest at 2.28 eV, where ε is −6.5 + 12i across c and 13 + 15i along c.", "The order of its spins splits polarisations that the structure makes alike, so its contrast between polarisations and any hyperbolic range may owe something to that order, and aren't given as values.", "The remaining notes are on the crystal's structure and ground state.", "The magnetic order is undecided, since the lowest states are too close to rank with confidence. DFT often gives a metal weak moments that the real one lacks, so this one's may not be real."]}, "run_times": {"this_property": ["r²SCAN single point with independent-particle optics (8 atoms, 2,592 k-points, 1,296-point k-mesh for the optics, 103 bands, k·p interpolation between the k-points, spin-polarised): 1.9 min on 16 vCPUs (Intel Xeon)."]}}